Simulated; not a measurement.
{"formula": "BaMg(SeO4)2", "space_group": "R-3", "property": "band gap under pressure", "method": {"name": "r²SCAN, from cells of slightly less and more volume with the shape and atoms relaxed, at 0 K", "program": "dft", "known_error": "In our tests of r²SCAN on nine mostly stiff crystals without moments, the gap's dE/d ln V was on average 1.0 eV from the measured one and its dE/dP 7 meV per GPa, though a soft crystal's error per GPa can be many times that."}, "notes": ["The remaining notes are on the crystal's structure and ground state.", "The gap in r²SCAN is typically 20 to 30% too narrow, by our tests."], "values": {"gap_slope_with_pressure_meV_per_GPa": 25.9, "gap_slope_with_log_volume_eV": -1.29, "least_direct_gap_slope_with_log_volume_eV": -1.06, "hydrostatic_bulk_modulus_GPa": 49.7}, "structure": {"cell": {"a": 5.044, "c": 22.519}, "sites": [["Ba", "3a", 0, 0, 0], ["Mg", "3b", 0, 0, 0.5], ["Se", "6c", 0, 0, 0.2417], ["O", "6c", 0, 0, 0.3151], ["O", "18f", 0.0129, 0.3612, 0.8882]], "relaxed_in": "r²SCAN", "starting_structure": "a calculated one from the Alexandria database"}, "ground_state": {"method": "r²SCAN", "program": "dft", "energy_above_hull_meV_per_atom": 18, "band_gap_eV": 4.64, "magnetic_order": "none"}, "notes_on_the_results": {"notes": ["With 2% less and more volume (steps of 0.02 in ln V), and the shape and atoms relaxed, the pressure changes by +1.04 and −0.94 GPa, which is a bulk modulus of 49.7 GPa. Each 1% of volume changes a by 0.21% and c by 0.59%.", "The r²SCAN gap changes by +25 meV when squeezed and by −26 meV when stretched, so dE/d ln V is −1.29 eV and dE/dP is 25.9 meV per GPa.", "The least direct gap changes by +21 meV when squeezed and by −22 meV when stretched, so its dE/d ln V is −1.06 eV and its dE/dP is 21.4 meV per GPa."]}, "run_times": {"this_property": ["r²SCAN relaxation in a fixed cell, 5 runs (12 atoms, 256 k-points): from 6 s (1 step) to 13 s (4 steps) on 16 vCPUs (AMD EPYC), summing to 49 s.", "r²SCAN single point with band energies, 3 runs (12 atoms, 64 k-points, bands at 32 k-points): 8 s each on 4 vCPUs (AMD EPYC), summing to 24 s.", "Together these used 15 vCPU-minutes."]}}